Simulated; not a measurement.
{"formula": "CsKFe2I8", "space_group": "C2/m", "property": "orbital make-up of the electronic states", "method": {"name": "r²SCAN+U+rVV10 (U = 2.5 eV on Fe), with Löwdin's projections of the states", "program": "our DFT code", "known_error": "In our tests on eleven compounds of Cr to Ni, VASP's U, which acts on other orbitals than our DFT code's, gave the d states 1 to 9 points more of the valence edge, in one made the lowest empty state another band's, and moved the d states' centre up by up to 0.4 eV and the anion's p down by up to 0.6 in the five where those were compared, while another choice of orbitals often changes a share by 10 to 60% of itself."}, "notes": ["Our DFT code projects the states on free atoms' orbitals, made orthogonal by Löwdin's method, and our own script averages over energy, so counts and shares are approximate.", "A shell's centre is the mean energy of the middle 80% of its filled states, over all its element's atoms, and its marks are the means around their 10% and 90% points. Its count includes its share of the bonds, so a formally empty shell has one too.", "Energies are from the valence-band top, and states are counted down to −12 eV, or −17 for Cs 5p, K 3p and I 5p. A shell may have gaps between its marks, so its centre is a mean and needn't be a level. Weight in a distant band can pull a mark far out, and the centre too.", "The U lowers the filled states of the shell that it acts on and raises the empty ones, so these figures depend on its size.", "The shares of the highest filled and the lowest empty state are means over any states that are degenerate with them. Those within 0.3 eV can differ, since a flatter band nearby can outweigh that state.", "The rest of the states lies in shells that aren't named, such as most elements' outer s, or in no orbital, as between the atoms. Most metals' empty p shells aren't projected on, so their neighbours' counts and shares take in part of that weight.", "The empty d shell of Cs isn't projected on, so the other atoms' shares take in part of that weight.", "These states are calculated without spin–orbit coupling, which would split Cs 5p and I 5p.", "The remaining notes are on the crystal's structure and ground state.", "In our tests on five chlorides and bromides, the gap in r²SCAN with a U was up to 1.5 eV too narrow.", "With spin–orbit coupling a gap in r²SCAN+U+rVV10 is usually too narrow, so it needn't be nearer the real one than the gap without.", "r²SCAN+U+rVV10 can choose the wrong magnetic order, or give one to a crystal that really has none."], "caution": "The crystal's structure or ground state is in some doubt; see the notes after the results.", "values": {"filled_shells": {"Cs 5p": {"electrons_per_atom": 6.0, "centre_eV": -7.31, "lower_mark_eV": -7.3, "upper_mark_eV": -7.3}, "K 3p": {"electrons_per_atom": 6.0, "centre_eV": -13.42, "lower_mark_eV": -13.5, "upper_mark_eV": -13.4}, "Fe 3d": {"electrons_per_atom": 6.1, "centre_eV": -5.47, "lower_mark_eV": -6.2, "upper_mark_eV": -1.4}, "I 5p": {"electrons_per_atom": 5.5, "centre_eV": -1.36, "lower_mark_eV": -2.9, "upper_mark_eV": -0.4}}, "shares_within_0.3_eV_of_the_valence_band_top_percent": {"I 5p": 96, "Fe 3d": 3, "the rest": 1}, "shares_within_0.3_eV_of_the_conduction_band_bottom_percent": {"Fe 3d": 66, "I 5p": 31, "the rest": 4}, "shares_of_the_highest_filled_state_percent": {"I 5p": 96, "Fe 3d": 3, "the rest": 1}, "shares_of_the_lowest_empty_state_percent": {"Fe 3d": 69, "I 5p": 27, "the rest": 4}}, "structure": {"cell": {"a": 14.194, "b": 8.008, "c": 11.803, "beta": 126.03}, "sites": [["Cs", "2a", 0, 0, 0], ["K", "2d", 0, 0.5, 0.5], ["Fe", "4i", 0.2282, 0, 0.7902], ["I", "4i", 0.0125, 0, 0.6875], ["I", "4i", 0.3645, 0, 0.0576], ["I", "8j", 0.2378, 0.2483, 0.3169]], "relaxed_in": "r²SCAN+U+rVV10 (U = 2.5 eV on Fe)", "starting_structure": "a calculated one from the Alexandria database"}, "ground_state": {"method": "r²SCAN+U+rVV10", "program": "our DFT code", "energy_above_hull_meV_per_atom": 72, "magnetic_order": "antiferromagnetic"}, "notes_on_the_results": {"notes": ["The highest energy at which Cs 5p holds most of the states is −7.28 eV, and the next band begins 1.05 eV above that. The highest energy at which K 3p holds most of the states is −13.38 eV, and the next band begins 1.15 eV above that.", "The remaining notes are on the crystal's structure and ground state.", "The crystal's relaxation began in space group P-3m1 with 12 atoms in the primitive cell, and didn't keep that symmetry.", "The ground state's band edges weren't searched for again with spin–orbit coupling, so its gap with that may be too wide."]}, "run_times": {"this_property": ["Our DFT code, r²SCAN+U+rVV10 single point with density of states (24 atoms, 48 k-points, 256-point k-mesh for the density of states, spin-polarised): 5.8 min on 16 vCPUs (Intel Xeon)."]}}